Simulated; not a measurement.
{"formula": "MoCr2Ge", "space_group": "Ama2", "property": "relaxed structure and formation energy", "method": {"name": "r²SCAN", "program": "dft", "known_error": "On magnetic metals in our tests, it missed measured formation enthalpies by 0.08 eV per atom and volumes by 2% on average. Its competing phases and elements may have used any of our builds. Put on one zero, their energies agreed within 0.13 meV per atom in nine of ten, but about one magnetic run in fifty ended in another state."}, "notes": ["A learned potential took the relaxation's first steps, and DFT finished it. No distortion of lower symmetry was looked for, except any that an order of spins or orbitals brings, so the crystal may be unstable against one.", "The hull is built from a list of measured and predicted phases of these elements, in the same method. Most of those were relaxed by a learned potential and then loosely by DFT, which in a few left the potential's cell as it was.", "In our tests the cohesive energies of 22 transition metals missed by 0.4 eV per atom on average, and a compound carries its elements' errors in proportion.", "The states at the Fermi level are averaged over about 0.1 eV.", "A label such as Cr1 counts that element's sites, in the structure's order.", "The formation energy is relative to bcc Mo, antiferromagnetic bcc Cr and diamond Ge.", "Our list of phases has no other structure of this formula, so none was compared.", "r²SCAN puts the magnetic metals Cr, Fe and Co too low in energy beside many of their compounds, so one that has been made can seem unstable, most of all where that element is among its competing phases. In our tests, the formation energies of CoSb, Co₂P, Zr₂Co, HfCo₂, FeGe, FeSi and Cr₃Si lay about 0.1 to 0.2 eV per atom above measured ones, but those of Pt's alloys with Cr or Fe (CrPt₃, FePt, FePt₃ and Fe₃Pt) lay about as far below.", "A non-collinear magnetic order, of which none was calculated, may be lower.", "r²SCAN can give a metal moments that are too large, or that the real one lacks, and can choose the wrong order."], "caution": "Some of these results are doubtful; see the notes after them.", "values": {"formation_energy_eV_per_atom": 0.004, "energy_above_hull_meV_per_atom": 78, "cohesive_energy_eV_per_atom": 4.12, "band_gap_eV": 0.0, "states_at_fermi_level_per_eV_per_atom": 0.59, "unenhanced_sommerfeld_coefficient_mJ_per_K2_per_mol_of_atoms": 1.4, "density_g_per_cm3": 8.35, "volume_Å3_per_atom": 13.55, "magnetic_order": "antiferromagnetic", "kind_of_order_is_decided_in_this_method": true, "net_moment_μB_per_formula_unit": 0.0, "dimensions_of_bonding": 3, "is_polar": true, "nearest_neighbours_Å": {"Cr–Cr": 2.37, "Mo–Cr": 2.38, "Cr–Ge": 2.63}, "neighbours": {"Mo": "8 Cr (2 at 2.38 to 2.40 and 6 at 2.91 to 2.93 Å), 4 Ge (3 at 2.67 and 1 at 2.71 Å) and 2 Mo at 2.89 Å", "Cr1": "6 Cr (2 at 2.37, 2 at 2.90 and 2 at 2.95 Å), 4 Ge (2 at 2.65 and 2 at 2.69 Å) and 4 Mo (2 at 2.91 and 2 at 2.93 Å)", "Cr2": "4 Mo (1 at 2.38, 1 at 2.40 and 2 at 2.92 Å), 4 Ge (2 at 2.63, 1 at 2.64 and 1 at 2.70 Å) and 6 Cr (2 at 2.90, 2 at 2.93 and 2 at 2.95 Å)", "Ge": "8 Cr at 2.63 to 2.70 Å and 4 Mo (3 at 2.67 and 1 at 2.71 Å) [icosahedron]"}, "lowest_mixture_of_other_formulas": [{"formula": "Cr", "share_of_atoms": 0.5}, {"formula": "MoGe2", "space_group": "Pnma", "share_of_atoms": 0.3, "formation_energy_eV_per_atom": -0.144, "structure_is_from": "the Materials Project"}, {"formula": "Mo3Ge", "space_group": "Pm-3n", "share_of_atoms": 0.2, "formation_energy_eV_per_atom": -0.155, "structure_is_from": "the Materials Project"}], "energy_above_that_mixture_meV_per_atom": 78}, "structure": {"cell": {"a": 4.734, "b": 6.745, "c": 6.791}, "sites": [["Mo", "4b", 0.25, 0.1235, 0], ["Cr", "4a", 0, 0, 0.3722], ["Cr", "4b", 0.25, 0.372, 0.2491], ["Ge", "4b", 0.25, 0.2425, 0.625]], "relaxed_in": "r²SCAN", "before_relaxation": {"source": "a calculated one from the Open Quantum Materials Database", "space_group": "Ama2", "cell": {"a": 4.691, "b": 6.713, "c": 6.725}, "sites": [["Mo", "4b", 0.25, 0.1254, 0], ["Cr", "4a", 0, 0, 0.3695], ["Cr", "4b", 0.25, 0.3728, 0.2486], ["Ge", "4b", 0.25, 0.2382, 0.6217]]}}, "notes_on_the_results": {"notes": ["In its magnetic order, a distortion strains the crystal by up to 0.3% and shifts atoms by up to 0.04 Å, which is averaged out in the structure that is given."]}, "run_times": {"relaxation_and_ground_state": ["The learned potential PET-OMat, first guess at the structure, which DFT may not use (8 atoms): 11 s on 4 vCPUs (AMD EPYC).", "r²SCAN single point, 4 runs (8 atoms, spin-polarised): from 60 s (96 k-points) to 5.9 min (250 k-points, light settings) on 4 vCPUs (AMD EPYC), summing to 16 min.", "r²SCAN single point, 2 runs (16 atoms, spin-polarised, light settings): 79 s (144 k-points) and 3.6 min (160 k-points) on 16 vCPUs (AMD EPYC).", "r²SCAN relaxation, 3 runs (8 atoms, spin-polarised): from 25 s (360 k-points, 5 steps) to 48 s (320 k-points, 8 steps) on 16 vCPUs (AMD EPYC), summing to 1.9 min.", "r²SCAN single point, 9 runs (8 atoms, light settings): from 10 s (320 k-points) to 41 s (320 k-points, spin-polarised) on 4 vCPUs (AMD EPYC), summing to 3.9 min.", "r²SCAN single point, 14 runs (spin-polarised): from 14 s (8 atoms, 288 k-points, light settings) to 98 s (16 atoms, 180 k-points, light settings) on 16 vCPUs (AMD EPYC), summing to 7.7 min.", "r²SCAN single point with band energies, 2 runs (8 atoms, 864 k-points, bands at 507 k-points, spin-polarised): 69 to 81 s each on 16 vCPUs (AMD EPYC).", "Together these used 5.9 vCPU-hours."]}}